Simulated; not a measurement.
{"formula": "CoCr2Se4", "space_group": "C2/m", "property": "lattice thermal conductivity", "of": {"temperature_K": 300}, "method": {"name": "the phonons' Boltzmann equation with three-phonon, four-phonon and isotope scattering but none by spins, and wave-like tunnelling between branches, on forces from r²SCAN", "program": "The DFT code, phono3py 4.13 and FourPhonon 1.3, with our own scripts for the force constants", "known_error": "In our test of r²SCAN near 300 K on 44 crystals that are bonded in three dimensions, it lay typically 13% above single crystals' measured values and 50% above polycrystals', and one in ten was off by a factor of 2. None of those was a metal or a magnet, or held hydrogen."}, "notes": ["The crystal is taken as perfectly ordered, and any mixing of its elements on one kind of site, as in a solid solution, would usually lower the conductivity, and greatly if their masses differ widely.", "The conductivity is a mean over directions, for the perfect lattice as it is at 0 K, whether or not that survives to this temperature.", "The force constants were fitted to the forces in 100 randomly displaced supercells, with Born charges found by perturbation theory with PBEsol+U, on the crystal as relaxed in that, with a U of 3.32 eV on Co and 2.8 eV on Cr.", "The forces are those of the antiferromagnetic state that was calculated, at 0 K. Heat that the spins carry is left out, and so is their scattering of phonons. That scattering would lower the lattice's part, above all where the spins are disordered. In our test at 300 K, MnF₂, MnO and MnTe, and NiO and Fe₂O₃ with a U, came out at 0.7 to 1.4 times their measured conductivities, but Cr₂O₃ at 3.4 times.", "The strongest bonds set the cubic forces' share, which says little of a loosely held atom.", "The carriers' medians are weighted by the heat that each mode carries, and that of the free path needn't be the product of the other two. These medians follow whichever modes still carry the heat, so more scattering can raise them.", "Branches are counted from the lowest at each wavevector.", "The phonons' mesh has 1,530 wavevectors, and a listed mode's share of the heat is that of all its equivalent wavevectors together. The modes nearest Γ also stand for the longer waves that the mesh misses, so their shares, and those of the lowest frequencies, depend on the mesh.", "Tunnelling between branches is in the conductivity, and is left out of the shares of the heat and of the medians.", "The grains' walls are taken to scatter every phonon. The values by axis within one grain have the bulk crystal's tunnelling.", "An element's sites are numbered in the order in which the structure lists them.", "The heat capacity and the diffusivity too are the vibrations' alone.", "Wavevectors q are in the reciprocal axes of the conventional cell.", "The remaining notes are on the crystal's structure and ground state.", "A real form can lie above another if it is made at high pressure or temperature. DFT can also misrank two forms, as r²SCAN puts rutile above anatase, and hcp Co above bcc.", "r²SCAN's large moments can open a gap in a chalcogenide or pnictide of Fe, Co or Ni that is really a metal, as FeSe is, though a real gap may also be over twice as wide.", "r²SCAN can choose the wrong magnetic order, or give one to a crystal that really has none."], "caution": "The crystal's structure or ground state is in some doubt; see the notes after the results.", "values": {"conductivity_W_per_m_K": 3.4, "conductivity_by_axis_W_per_m_K": {"a": 2.5, "b": 3.9, "c": 3.7}, "principal_conductivities_W_per_m_K": [2.4, 3.8, 3.9], "isotopically_pure_conductivity_W_per_m_K": 3.4, "conductivity_in_100_nm_grains_W_per_m_K": 2.6, "conductivity_by_axis_within_one_100_nm_grain_W_per_m_K": {"a": 1.9, "b": 3.1, "c": 2.8}, "frequency_below_which_heat_is_carried_in_100_nm_grains_cm-1": {"50%": 70, "90%": 151}, "percent_of_heat_by_the_lowest_three_branches_in_100_nm_grains": 69, "lattice_thermal_diffusivity_mm2_per_s": 1.7, "isochoric_heat_capacity_MJ_per_m3_K": 2.05, "heat_carriers": {"median_free_path_nm": 19, "median_speed_km_per_s": 2.5, "median_lifetime_ps": 7.1, "percent_of_heat_capacity_that_carries_half_the_heat": 1.5}, "frequency_below_which_heat_is_carried_cm-1": {"50%": 60, "90%": 135}, "percent_of_heat_by_frequency_cm-1": {"0 to 20": 5, "20 to 40": 22, "40 to 60": 22, "60 to 80": 18, "80 to 100": 9, "100 to 120": 8, "120 to 140": 6, "140 to 160": 2, "160 to 180": 3, "over 180": 4}, "percent_of_heat_by_branch": {"1": 20, "2": 30, "3": 27, "4": 3, "5": 4, "6": 3, "7 to 21": 14}, "modes_that_carry_the_most_heat": [{"branch": 3, "at": "q = (1/5, 0, 0)", "equivalent_wavevectors": 2, "frequency_cm-1": 24, "speed_km_per_s": 4.2, "lifetime_ps": 62, "percent_of_heat": 2.5}, {"branch": 3, "at": "q = (0, 1/17, 1/9)", "equivalent_wavevectors": 4, "frequency_cm-1": 42, "speed_km_per_s": 4.8, "lifetime_ps": 22, "percent_of_heat": 1.9}, {"branch": 3, "at": "q = (0, 1/17, 0)", "equivalent_wavevectors": 2, "frequency_cm-1": 26, "speed_km_per_s": 4.7, "lifetime_ps": 39, "percent_of_heat": 1.9}, {"branch": 3, "at": "q = (0, 0, 1/9)", "equivalent_wavevectors": 2, "frequency_cm-1": 30, "speed_km_per_s": 4.5, "lifetime_ps": 36, "percent_of_heat": 1.8}, {"branch": 3, "at": "q = (1/5, 0, −1/9)", "equivalent_wavevectors": 2, "frequency_cm-1": 30, "speed_km_per_s": 4.6, "lifetime_ps": 25, "percent_of_heat": 1.3}, {"branch": 1, "at": "q = (1/5, 1/17, 0)", "equivalent_wavevectors": 4, "frequency_cm-1": 20, "speed_km_per_s": 2.6, "lifetime_ps": 48, "percent_of_heat": 1.2}, {"branch": 1, "at": "q = (0, 0, 1/9)", "equivalent_wavevectors": 2, "frequency_cm-1": 18, "speed_km_per_s": 2.9, "lifetime_ps": 55, "percent_of_heat": 1.1}, {"branch": 2, "at": "q = (0, 1/17, 0)", "equivalent_wavevectors": 2, "frequency_cm-1": 17, "speed_km_per_s": 3.1, "lifetime_ps": 52, "percent_of_heat": 1.1}], "heat_capacity_weighted_anharmonic_linewidth_percent_of_frequency": 1.8, "cubic_forces_at_classical_thermal_displacements_percent_of_harmonic": 18, "four_phonon_percent_of_heat_carrying_phonons_scattering": 11, "tunnelling_percent_of_conductivity": 5}, "structure": {"cell": {"a": 13.138, "b": 3.648, "c": 6.287, "beta": 118.1}, "sites": [["Co", "2a", 0, 0, 0], ["Cr", "4i", 0.2563, 0, 0.2748], ["Se", "4i", 0.1212, 0, 0.4528], ["Se", "4i", 0.3663, 0, 0.0283]], "relaxed_in": "r²SCAN", "starting_structure": "a calculated one from the Materials Project"}, "ground_state": {"method": "r²SCAN", "program": "dft", "energy_above_hull_meV_per_atom": 35, "magnetic_order": "antiferromagnetic"}, "notes_on_the_results": {"notes": ["The direction of the lowest principal value lies 11° from a.", "The conductivity would be 14% higher without four-phonon scattering, and unchanged in the relaxation-time approximation.", "Our own correction for the longest sound waves, which phono3py's mesh samples poorly, gives 9% of the conductivity.", "Tunnelling isn't calculated again for the mean values without four-phonon scattering, with one isotope of each element and in grains, but is held at 0.17 W/(m K).", "By the fitted force constants, the lowest optical mode at Γ is 101 cm⁻¹, moving the atoms mostly along b, with 81% of its kinetic energy on Co and 11% on Se (11% on Se1); and the lowest mode of the waves that double the cell, at the zone-boundary point q = (1, 0, 0), is 51 cm⁻¹, moving the atoms mostly along b, with 70% of its kinetic energy on Se (40% on Se1 and 29% on Se2) and 30% on Cr.", "A separate calculation of its harmonic spectrum, by frozen waves, found no imaginary mode at its own wavevectors.", "The remaining notes are on the crystal's structure and ground state.", "The crystal lies 35 meV per atom above another structure of this formula, one from our own calculations in space group Fd-3m."]}, "run_times": {"this_property": ["Drawing of randomly displaced supercells: 2 s on 4 vCPUs (AMD EPYC).", "r²SCAN single point, 104 runs (spin-polarised): from 63 s (42 atoms, 18 k-points) to 6.5 min (70 atoms, 3×3×3 k-mesh) on 16 vCPUs (AMD EPYC), summing to 4.8 h.", "PBEsol+U single point, 12 runs (14 atoms, spin-polarised): from 8 s (25 k-points, light settings) to 38 s (40 k-points) on 4 vCPUs (AMD EPYC), summing to 4.0 min.", "PBEsol+U single point, 2 runs (14 atoms, spin-polarised): 14 s (180 k-points) and 17 s (200 k-points) on 16 vCPUs (AMD EPYC).", "PBEsol+U search for the lowest filling of the orbitals, 2 runs (14 atoms, 15 k-points, spin-polarised, light settings): 13 to 37 s each on 4 vCPUs (AMD EPYC).", "PBEsol+U relaxation (14 atoms, 100 k-points, spin-polarised, 6 steps): 19 s on 16 vCPUs (AMD EPYC).", "PBEsol+U single point with band energies, 2 runs (14 atoms, 180 k-points, spin-polarised): 14 s (bands at 28 k-points) and 24 s (bands at 147 k-points) on 16 vCPUs (AMD EPYC).", "PBEsol+U DFPT permittivity and Born charges with their ground state (14 atoms, 180 k-points, spin-polarised): 54 min on 32 vCPUs (Intel Xeon).", "phono3py and FourPhonon, phonon Boltzmann transport with three-phonon scattering and randomly sampled four-phonon processes, after a fit of force constants to given forces (7 atoms, 1,530 three-phonon q-points): 5.4 min on 16 vCPUs (Intel Xeon).", "Together these used 107 vCPU-hours."]}}